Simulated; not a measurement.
{"formula": "Cs2KSbCl6", "space_group": "P2_1/c", "property": "Mössbauer parameters", "of": {"nucleus": "121Sb"}, "method": {"name": "r²SCAN+rVV10", "program": "dft", "known_error": "In our tests its isomer shifts missed 16 measured ones by 0.5 mm/s on average, and its quadrupole couplings missed 83 measured ones of various elements, three of them Sb's, by 10% in the median."}, "notes": ["The parameters are for atoms at rest. Velocities are for the γ ray of 37.13 keV. The coupling is eQVzz, for the ground level's tabulated quadrupole moment Q of −543 mb (Stone, IAEA, INDC(NDS)-0833, 2021).", "The isomer shift is against InSb, from the density at the nucleus by a straight line that is fitted to the measured shifts of 16 sites. In our tests that line put InSb itself at +0.47 mm/s, and not at zero. How well it ranks similar crystals hasn't been tested.", "Spin–orbit coupling is left out, which can move the gradients at and beside Sb. In our tests it moved some heavy elements' by next to nothing, and Bi's in Bi₂Se₃ by over half.", "Where the asymmetry is near 1, the signs and Vzz's axis say little.", "The remaining notes are on the crystal's structure and ground state.", "The gap of a halide in r²SCAN+rVV10 is typically 25 to 35% too narrow, by our tests.", "With spin–orbit coupling a gap in r²SCAN+rVV10 is usually too narrow, so it needn't be nearer the real one than the gap without."], "structure": {"cell": {"a": 7.681, "b": 7.917, "c": 13.543, "beta": 124.64}, "sites": [["Cs", "4e", 0.2652, 0.0524, 0.7508], ["K", "2a", 0, 0, 0], ["Sb", "2d", 0.5, 0, 0.5], ["Cl", "4e", 0.2067, 0.005, 0.2655], ["Cl", "4e", 0.2488, 0.6875, 0.0314], ["Cl", "4e", 0.3441, 0.2205, 0.0298]], "relaxed_in": "r²SCAN+rVV10", "starting_structure": "a calculated one from the Alexandria database"}, "values": {"sites": {"Sb": {"isomer_shift_mm_per_s": -10.93, "quadrupole_coupling_mm_per_s": 0.15, "Vzz_1e21_V_per_m2": -0.33, "asymmetry": 0.82, "Vzz_axis": "at 26° to its shortest bond (to Cl)"}}}, "ground_state": {"method": "r²SCAN+rVV10", "program": "dft", "energy_above_hull_meV_per_atom": 14, "magnetic_order": "none"}, "notes_on_the_results": {"notes": ["By Löwdin's projections, Sb's valence shell holds 1.96 s and 1.89 p electrons, of which the p orbital along the axis of Vzz holds 0.63 electrons, and the two across it 0.63 each on average. These counts move charge from anions to cations, so they compare only between sites with like neighbours, and to about 0.03 electron. In our tests an imbalance of under 0.2 electron followed the gradient poorly. In a few test crystals an s electron was worth about −19 mm/s of shift, and a p electron +1."]}, "run_times": {"this_property": ["r²SCAN+rVV10 single point with electric field gradients (20 atoms, 60 k-points): 17 s on 16 vCPUs (Intel Xeon).", "r²SCAN+rVV10 single point (20 atoms, 60 k-points): 30 s on 16 vCPUs (Intel Xeon).", "Together these used 13 vCPU-minutes."]}}